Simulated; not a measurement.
{"formula": "Sr3CrO5", "space_group": "I4/mcm", "property": "refractive index and optical absorption", "method": {"name": "r²SCAN+U by independent particles, moved to HSE06's gap, without excitons, local fields, phonons or spin–orbit coupling", "program": "dft", "known_error": "We have no test on magnets, and in our tests on 54 other crystals with direct gaps over 1.2 eV, it missed the refractive index measured below the gap by 3% on average."}, "notes": ["In a magnet one shift for all transitions is crude, and those within an ion's own shell, which colour many such crystals, are missing.", "The onsets share the error of HSE06's gap. In our tests on 44 magnetic insulators of 3d metals, HSE06 missed the measured gap, mostly an edge of absorption, by 0.7 eV on average, and was usually too wide.", "Coordinates of k are in the reciprocal axes of the conventional cell.", "The remaining notes are on the crystal's structure and ground state.", "In our tests on oxides, the gap in r²SCAN with a U missed measured ones by 0.5 eV on average, and was about as often too wide as too narrow.", "r²SCAN+U can choose the wrong magnetic order, or give one to a crystal that really has none."], "caution": "The crystal's structure or ground state is in some doubt; see the notes after the results.", "values": {"refractive_index_at_long_wavelengths": 1.91, "electronic_permittivity": 3.65, "refractive_index_at_589_nm": 1.95, "refractive_index_at_589_nm_by_polarisation": {"across c": 1.93, "along c": 2.0}, "birefringence_at_long_wavelengths": 0.054, "birefringence_at_589_nm": 0.067, "abbe_number": 27, "onset_of_direct_absorption_at_1_per_μm_eV": 3.5, "onset_above_band_gap_eV": 0.18, "onset_of_direct_absorption_at_10_per_μm_eV": 3.64, "direct_absorption_at_589_nm_per_μm": 0, "efficiency_of_an_ideal_solar_cell_0.5_μm_thick_by_direct_absorption_percent": 1.0}, "structure": {"cell": {"a": 6.862, "c": 11.295}, "sites": [["Sr", "4a", 0, 0, 0.25], ["Sr", "8h", 0.1786, 0.6786, 0], ["Cr", "4b", 0, 0.5, 0.25], ["O", "4c", 0, 0, 0], ["O", "16l", 0.1416, 0.6416, 0.3474]], "relaxed_in": "r²SCAN+U (U = 1 eV on Cr)", "starting_structure": "a guess, made by putting other elements into another crystal's structure, and relaxing or resizing it with learned potentials"}, "ground_state": {"method": "r²SCAN+U", "program": "dft", "energy_above_hull_meV_per_atom": 30, "magnetic_order": "antiferromagnetic", "kind_of_order_is_decided_in_this_method": false}, "notes_on_the_results": {"notes": ["Every transition is moved up by 1.51 eV, which makes the least direct gap 3.50 eV, as in HSE06. The band gap in HSE06 is 3.31 eV, and without phonons nothing is absorbed between the two.", "The transition across r²SCAN+U's least direct gap, at the zone-boundary point k = (0, 0, 1), is weak: its Kane energy 2|p|²/m is 0.22 eV, as a mean over polarisations (0.00 across c and 0.67 along c). No transition at that point up to 3.0 eV higher has a mean Kane energy of 1 eV.", "Some polarisation reaches 1 per μm at 3.50 eV, and at 3.62 eV all of them do, a spread of 0.12 eV. By axis, it is first reached at 3.62 eV across c and 3.50 eV along c.", "Up to 10 eV, the mean ε₂, smoothed by 0.1 eV, has 8 peaks, of which the lowest in energy and the most prominent are 0.76 at 3.6 eV, 1.2 at 4.2 eV, 4.9 at 8.0 eV and 6.1 at 8.6 eV.", "The remaining notes are on the crystal's structure and ground state.", "The magnetic order is undecided, since the lowest states are too close to rank with confidence.", "The gap depends on the order: in r²SCAN+U and on the same k-points, another state, with a net moment of 2.0 μB per formula unit, has a gap that is 0.34 eV narrower."]}, "run_times": {"this_property": ["HSE06 single point with band energies (18 atoms, 3×3×3 k-mesh, bands at 4 k-points, spin-polarised): 1.8 min on 16 vCPUs (Intel Xeon).", "r²SCAN+U single point with independent-particle optics (18 atoms, 144 k-points, 36-point k-mesh for the optics, 171 bands, k·p interpolation between the k-points, spin-polarised): 4.3 min on 4 vCPUs (Intel Xeon).", "r²SCAN+U single point with independent-particle optics (18 atoms, 144 k-points, 1 k-point for the optics, 67 empty bands, spin-polarised): 2.3 min on 4 vCPUs (Intel Xeon).", "Together these used 55 vCPU-minutes."]}}